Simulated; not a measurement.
{"formula": "Sr2VN3", "space_group": "C2/c", "property": "point defect", "of": {"defect": "S on N's site", "site": ["N", "8f", 0.2239, 0.3399, 0.3666]}, "method": {"name": "HSE06 supercell at one k-point, with the atoms held where r²SCAN left them after a search in PBEsol, and corrected for its size", "program": "VASP 6.6.1, with our DFT code for the band gap and the permittivities, and pydefect 0.10.1 for the correction", "known_error": "Twenty donors' levels were 0.13 eV from measured ones on average, but the eight deeper than 0.1 eV were 0.3 off and the worst 1.2."}, "notes": ["Only the nearest neighbours are listed, so longer bonds may be left out.", "The remaining notes are on the crystal's structure and ground state.", "The gap in r²SCAN is typically 20 to 30% too narrow, by our tests."], "caution": "Some of these results are doubtful; see the notes after them.", "values": {"host_band_gap_eV": 2.54, "stable_charges": [1, 0], "further_charges_may_be_stable": true, "transition_levels": [{"charges": "+1/0", "above_valence_band_eV": 1.89, "below_conduction_band_eV": 0.64}]}, "structure": {"cell": {"a": 5.703, "b": 10.987, "c": 12.296, "beta": 90.75}, "sites": [["Sr", "8f", 0.2456, 0.1109, 0.4228], ["Sr", "8f", 0.2464, 0.1973, 0.8539], ["V", "8f", 0.2449, 0.4978, 0.3359], ["N", "4e", 0, 0.0237, 0.25], ["N", "4e", 0, 0.5516, 0.25], ["N", "8f", 0.2239, 0.3399, 0.3666], ["N", "8f", 0.2394, 0.0894, 0.0467]], "relaxed_in": "r²SCAN", "starting_structure": "a calculated one from the Materials Project"}, "ground_state": {"method": "r²SCAN", "program": "our DFT code", "energy_above_hull_meV_per_atom": 0, "magnetic_order": "none"}, "notes_on_the_results": {"notes": ["Charges from +1 to −1 were calculated, in a supercell of 72 atoms whose images lie 10.2 Å apart. There, at one mean-value k-point, away from Γ, VASP relaxed eleven defect structures with PBEsol, and then, with r²SCAN, the best at each charge that the defect held. A relaxation stops, often at its first step in the second functional, once it is predicted to gain under 4 meV more in the first or 8 meV in the second, and that gain is counted. One that runs out of steps may have up to 50 meV left. The size correction (after Kumagai and Oba) uses a static permittivity of 15 to 25 by axis. Of three sites it is on the one that is lowest at a charge of +1, by 1.23 and 1.40 eV in PBEsol. Its other charges were started only there, and on another site its levels may differ. Of the four sites that N has, only three were calculated.", "VASP then ran HSE06 on three of the defect's structures and on the perfect cell, with the atoms held. Those are the states that were stable in r²SCAN or might become so, and the hybrid hasn't tested any other charge. The valence-band top is the perfect cell's highest level, moved by r²SCAN's step from its k-point to the true top, and the gap of 2.5 eV is HSE06's by our DFT code.", "As the Fermi level rises through the gap, the defect's charge goes from +1 to 0. (+1/0) lies 1.89 eV above the valence-band top and 0.64 eV below the conduction-band bottom. No negative state was found to be stable in the gap (but no starting structure put a second electron into the first one's distortion).", "Counting from the valence-band top, the study from r²SCAN's energies, in the same gap, has (+1/0) at 2.03 eV. That study's energy at a charge of 0 isn't plain r²SCAN's, whose self-interaction tends to spread a carrier. The trapped electron's energy is taken from its orbital, as calculated in the same structure without that carrier.", "At a charge of +1, it has 1 V at 2.24 Å and 5 Sr at 2.71 to 3.13 Å, where N had 1 V at 1.78 Å and 5 Sr at 2.61 to 3.01 Å. At a charge of 0, with one unpaired electron and 77% of the atoms' spin on one V, it has 1 V at 2.25 Å and 5 Sr at 2.69 to 3.05 Å, where N had 1 V at 1.78 Å and 5 Sr at 2.61 to 3.01 Å.", "At a charge of 0, HSE06 leaves a force of 0.7 eV/Å, net of any in the perfect cell, on an atom, so that state might gain up to some tenths of an eV by relaxing. With self-interaction taken out, the study in r²SCAN traps an electron 0.50 eV from the conduction-band bottom, at a charge of 0. Methods can differ by half an eV or more on such a carrier, even on one structure.", "At a charge of −1 the extra electrons spread widely from each of the search's usual starting structures that settled in PBEsol, whose conduction band lies too low. So three distorted starting structures were relaxed again at a k-point where that band lies 0.28 eV higher. None gave a settled structure with those electrons localised in the gap. A DX centre isn't ruled out.", "HSE06 often makes so wide a gap too narrow, by a few tenths of an eV or, in the widest, by over 2 eV, so levels may lie further from one edge or both than is given, and one just inside the true gap may be missed."]}, "run_times": {"this_property": ["Our DFT code, r²SCAN single point (24 atoms, 30 k-points): 16 s on 4 vCPUs (AMD EPYC).", "Our DFT code, HSE06 single point with band energies (24 atoms, 30 k-points, bands at 5 k-points): 4.6 min on 16 vCPUs (AMD EPYC).", "Our DFT code, r²SCAN single point with band energies (24 atoms, 75 k-points, bands at 4 k-points): 12 s on 16 vCPUs (AMD EPYC).", "Our DFT code, r²SCAN DFPT Γ-point phonons, permittivity and Born charges with their ground state (24 atoms, 48 k-points, further k-points of its own for the field's response): 99 s on 16 vCPUs (AMD EPYC).", "pydefect, finite-size charge corrections, 14 runs: 2 to 4 s each on 4 vCPUs (AMD EPYC), summing to 33 s.", "Its runs, timed or not, include those on the perfect crystal, and the semilocal search for the defect's structures."]}}